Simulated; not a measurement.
{"formula": "GdAg2Si2", "space_group": "I4/mmm", "property": "magnetic moments under pressure", "method": {"name": "r²SCAN, from cells of slightly less and more volume with the shape and atoms relaxed, at 0 K", "program": "dft", "known_error": "In our tests of r²SCAN on three strongly magnetic metals, the net moment's fall with pressure was within 12% of the measured one in two of them, but three times too small in YFe₂, and in 29 crystals whose d ln m/d ln V was 1 or more, another meta-GGA found no magnetic order in half, and typically differed by a factor of two in the rest."}, "notes": ["The remaining notes are on the crystal's structure and ground state.", "r²SCAN can choose the wrong magnetic order in a metal."], "values": {"log_moment_slope_with_log_volume": 0.01, "hydrostatic_bulk_modulus_GPa": 104}, "structure": {"cell": {"a": 4.16, "c": 10.731}, "sites": [["Gd", "2a", 0, 0, 0], ["Ag", "4d", 0, 0.5, 0.25], ["Si", "4e", 0, 0, 0.3932]], "relaxed_in": "r²SCAN", "starting_structure": "a calculated one from the Materials Project"}, "ground_state": {"method": "r²SCAN", "program": "dft", "energy_above_hull_meV_per_atom": 0, "magnetic_order": "antiferromagnetic"}, "notes_on_the_results": {"notes": ["With 2% less and more volume (steps of 0.02 in ln V), and the shape and atoms relaxed, in the same magnetic order, the pressure changes by +2.18 and −1.98 GPa, which is a bulk modulus of 104 GPa. Each 1% of volume changes a by 0.35% and c by 0.30%.", "The integral of the spin density's size, which is 1.47 μB per atom, changes by −0.03% when squeezed and by +0.03% when stretched, so d ln m/d ln V is 0.01."]}, "run_times": {"this_property": ["r²SCAN relaxation in a fixed cell, 7 runs (10 atoms, 480 k-points, spin-polarised): from 21 s (1 step) to 39 s (3 steps) on 16 vCPUs (AMD EPYC), summing to 3.5 min."]}}